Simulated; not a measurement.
{"formula": "Y2Ir3Al9", "space_group": "Cmcm", "property": "relaxed structure and formation energy", "method": {"name": "r²SCAN", "program": "dft", "known_error": "On alloys and other crystals with few anions or none in our tests, it missed measured formation enthalpies by 0.05 eV per atom and volumes by 1.5% on average. Its competing phases and elements may have used any of our builds. Put on one zero, their energies agreed within 0.13 meV per atom in nine of ten, but about one magnetic run in fifty ended in another state."}, "notes": ["A learned potential took the relaxation's first steps, and DFT finished it. No distortion of lower symmetry was looked for, except any that an order of spins or orbitals brings, so the crystal may be unstable against one.", "The values with spin–orbit coupling rest on a further run, with no atom moved. All the others leave it out.", "The hull is built from a list of measured and predicted phases of these elements, in the same method. Most of those were relaxed by a learned potential and then loosely by DFT, which in a few left the potential's cell as it was.", "In our tests the cohesive energies of 22 transition metals missed by 0.4 eV per atom on average, and a compound carries its elements' errors in proportion.", "The states at the Fermi level are averaged over about 0.1 eV.", "A label such as Ir1 counts that element's sites, in the structure's order.", "The formation energy is relative to hcp Y (ferromagnetic in r²SCAN, unlike the real metal; the moments lower that metal by about 40 meV per Y atom), fcc Ir and fcc Al.", "Our list of phases has no other structure of this formula, so none was compared.", "The relaxed crystal is itself among the listed phases, one from the Materials Project."], "structure": {"cell": {"a": 12.979, "b": 7.57, "c": 9.437}, "sites": [["Y", "8g", 0.1616, 0.167, 0.25], ["Ir", "4a", 0, 0, 0], ["Ir", "8e", 0.328, 0, 0], ["Al", "4c", 0, 0.8699, 0.25], ["Al", "8f", 0, 0.3336, 0.0487], ["Al", "8g", 0.1043, 0.5562, 0.25], ["Al", "16h", 0.1669, 0.1684, 0.5736]], "relaxed_in": "r²SCAN", "before_relaxation": {"source": "a calculated one from the Materials Project", "space_group": "Cmcm", "cell": {"a": 12.969, "b": 7.563, "c": 9.44}, "sites": [["Y", "8g", 0.1619, 0.167, 0.25], ["Ir", "4a", 0, 0, 0], ["Ir", "8e", 0.328, 0, 0], ["Al", "4c", 0, 0.87, 0.25], ["Al", "8f", 0, 0.3341, 0.0504], ["Al", "8g", 0.104, 0.557, 0.25], ["Al", "16h", 0.1666, 0.1685, 0.5732]]}}, "values": {"formation_energy_eV_per_atom": -0.941, "energy_above_hull_meV_per_atom": 0, "cohesive_energy_eV_per_atom": 5.37, "band_gap_eV": 0.0, "states_at_fermi_level_per_eV_per_atom": 0.31, "unenhanced_sommerfeld_coefficient_mJ_per_K2_per_mol_of_atoms": 0.73, "density_g_per_cm3": 7.14, "volume_Å3_per_atom": 16.56, "magnetic_order": "none", "formation_energy_with_spin_orbit_eV_per_atom": -0.935, "band_gap_with_spin_orbit_eV": 0.0, "states_at_fermi_level_with_spin_orbit_per_eV_per_atom": 0.31, "dimensions_of_bonding": 3, "is_polar": false, "nearest_neighbours_Å": {"Ir–Al": 2.55, "Y–Al": 3.04}, "neighbours": {"Y": "11 Al at 3.04 to 3.15 Å and 6 Ir (2 at 3.40, 2 at 3.44 and 2 at 3.46 Å)", "Ir1": "8 Al (2 at 2.56, 2 at 2.57 and 4 at 2.61 Å) and 4 Y at 3.40 Å", "Ir2": "8 Al (4 at 2.55, 2 at 2.60 and 2 at 2.61 Å)", "Al1 and Al3": "2 Ir at 2.55 to 2.56 Å, 6 Al at 2.71 to 2.88 Å and 2 Y at 3.04 to 3.15 Å", "Al2": "3 Ir (1 at 2.57 and 2 at 2.60 Å), 5 Al (1 at 2.68, 2 at 2.75 and 2 at 2.88 Å) and 2 Y at 3.10 Å", "Al4": "3 Ir (1 at 2.55 and 2 at 2.61 Å), 5 Al at 2.75 to 2.90 Å and 3 Y (1 at 3.04 and 2 at 3.05 Å)"}, "lowest_mixture_of_other_formulas": [{"formula": "YIrAl5", "space_group": "P4/mmm", "share_of_atoms": 0.417, "formation_energy_eV_per_atom": -0.692, "structure_is_from": "Alexandria"}, {"formula": "YIrAl2", "space_group": "Cmcm", "share_of_atoms": 0.333, "formation_energy_eV_per_atom": -0.928, "structure_is_by_analogy": true}, {"formula": "Ir2Al5", "space_group": "P6_3/mmc", "share_of_atoms": 0.25, "formation_energy_eV_per_atom": -0.814, "structure_is_by_analogy": true}], "energy_above_that_mixture_meV_per_atom": -140}, "notes_on_the_results": {"notes": ["No lower state came from starting with parallel or opposed spins."]}, "run_times": {"relaxation_and_ground_state": ["The learned potential PET-MAD, first guess at the structure, which DFT may not use (28 atoms): 14 s on 4 vCPUs (AMD EPYC).", "r²SCAN single point (28 atoms, 3×3×3 k-mesh, spin-polarised): 27 s on 4 vCPUs (AMD EPYC).", "r²SCAN single point, 10 runs: from 8 s (28 atoms, 72 k-points, light settings) to 30 s (56 atoms, 36 k-points, spin-polarised, light settings) on 16 vCPUs (AMD EPYC), summing to 2.8 min.", "r²SCAN relaxation (28 atoms, 96 k-points, 5 steps): 20 s on 16 vCPUs (AMD EPYC).", "r²SCAN single point with band energies (28 atoms, 96 k-points, bands at 106 k-points): 24 s on 16 vCPUs (AMD EPYC).", "r²SCAN single point with density of states (28 atoms, 48 k-points, 384-point k-mesh for the density of states): 20 s on 16 vCPUs (AMD EPYC).", "r²SCAN+SOC single point with density of states (28 atoms, 48 k-points, 384-point k-mesh for the density of states): 61 s on 16 vCPUs (AMD EPYC).", "Together these used 80 vCPU-minutes."]}}